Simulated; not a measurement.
{"formula": "PdS", "space_group": "P4_2/m", "property": "relaxed structure and ground state", "method": {"name": "r²SCAN0", "program": "dft", "in_general": "The crystal is relaxed with density functional theory in a plane-wave PAW code, using r²SCAN0, a hybrid of r²SCAN with a quarter of exact exchange, with spin. DFT starts from a learned potential's guess (PET-MAD or PET-OMat) where that lies near the starting structure, and from the starting structure too where the guess goes far. A few collinear magnetic orders are tried wherever a moment survives, and the relaxation keeps the starting symmetry unless such an order lowers it. All this is at 0 K, for perfectly ordered crystals, without zero-point energy, spin–orbit coupling, a Hubbard U or long-range dispersion forces. Here r²SCAN relaxes each crystal first and searches its magnetic orders. r²SCAN0 then relaxes it again on a coarser k-mesh, and its energy is corrected to the usual mesh by the change that r²SCAN shows between the two. In HSE06, where we tested it, that leaves an error of about 2 meV per atom in an insulator, and up to 20 in a metal. Where both functionals give a crystal no moments and a gap of over 0.15 eV, and r²SCAN shows that the coarser mesh displaces its structure, that is corrected in the same way.", "caveats": ["Here k is in the reciprocal axes of the conventional cell. r²SCAN0 is meant for wide gaps. In our tests, those that it put under 5 eV were 0.8 eV too wide on average."]}, "values": {"volume_Å3_per_atom": 17.1, "density_g_per_cm3": 6.72, "formation_energy_eV_per_atom": -0.613, "band_gap_eV": 1.64, "least_direct_gap_eV": 1.89, "magnetic_order": "none"}, "structure": {"cell": {"a": 6.437, "c": 6.604}, "sites": [["Pd", "2c", 0, 0.5, 0], ["Pd", "2e", 0, 0, 0.25], ["Pd", "4j", 0.4658, 0.2561, 0], ["S", "8k", 0.1925, 0.3084, 0.2286]], "relaxed_in": "r²SCAN0", "starting_structure": "a measured one from the Crystallography Open Database", "before_relaxation": {"space_group": "P4_2/m", "cell": {"a": 6.429, "c": 6.611}, "sites": [["Pd", "2c", 0, 0.5, 0], ["Pd", "2e", 0, 0, 0.25], ["Pd", "4j", 0.4678, 0.2571, 0], ["S", "8k", 0.1936, 0.3075, 0.229]]}}, "measured": ["Measured at an unlisted temperature: a = 6.429 Å and c = 6.611 Å (Brese et al., Acta Crystallographica C, 1985; COD 9013399). The relaxed volume is 0.1% larger. In the measured cell, the relaxed fractional coordinates put every atom within 0.02 Å of its measured place."], "notes_on_the_results": {"notes": ["Relaxed PdS: space group P4_2/m, 16 atoms in the primitive cell, 17.10 Å³ per atom, 6.72 g/cm³", "Neighbours: Pd1 has 8 S (4 at 2.31 and 4 at 3.33 Å) [PdS₄ square, angles 82 to 98°]. Pd2 has 4 S at 2.34 Å [PdS₄ square]. Pd3 has 4 S at 2.34 Å [PdS₄ square, angles 80 to 100°]. S has 5 Pd (1 at 2.31, 3 at 2.34 and 1 at 3.33 Å). The shortest Pd–Pd distance is 3.17 Å.", "Formation energy: −0.613 eV per atom, from fcc Pd (space group Fm-3m, ferromagnetic in the lowest state that our search found in r²SCAN0, unlike the real metal) and orthorhombic S₈ (space group Fddd).", "Magnetism: no moments. No lower state with moments came from a search in r²SCAN, or from a start with high spins in r²SCAN0.", "r²SCAN had relaxed the crystal to 17.38 Å³ per atom.", "Band gap (r²SCAN0): 1.64 eV, indirect, from a point near k = (0.49, 0, 0) to Γ. The least direct gap is 1.89 eV, at Γ. On this structure r²SCAN's gap is 0.19 eV, from Z to Γ, and its least direct gap is 0.31 eV. Here k is in the reciprocal axes of the conventional cell. r²SCAN0 is meant for wide gaps. In our tests, those that it put under 5 eV were 0.8 eV too wide on average."]}, "run_times": {"this_calculation": ["r²SCAN single point, 6 runs (16 atoms): from 5 s (32 k-points) to 10 s (48 k-points, light settings) on 4 vCPUs, summing to 53 s.", "r²SCAN relaxation (16 atoms, 96 k-points, 5 steps): 27 s on 4 vCPUs (Intel Xeon Platinum 8259CL).", "r²SCAN0 single point, 3 runs (16 atoms): from 17 s (54 k-points) to 45 s (32 k-points, spin-polarised) on 16 vCPUs, summing to 89 s.", "r²SCAN0 single point, 2 runs (16 atoms, 32 k-points): 40 s and 2.9 min (spin-polarised) on 16 vCPUs (AMD EPYC).", "PBEsol+U single point (16 atoms, 3×3×3 k-mesh, spin-polarised): 8 s on 4 vCPUs (Intel Xeon 6975P-C).", "r²SCAN0 relaxation (16 atoms, 32 k-points, 5 steps): 59 s on 16 vCPUs (AMD EPYC).", "r²SCAN single point with band energies (16 atoms, 96 k-points, bands at 87 k-points): 10 s on 16 vCPUs (AMD EPYC).", "r²SCAN single point with band energies (16 atoms, 96 k-points, bands at 19 k-points): 10 s on 4 vCPUs (AMD EPYC).", "r²SCAN0 single point with band energies (16 atoms, 54 k-points, bands at 4 k-points): 22 s on 16 vCPUs (AMD EPYC).", "Together these used 1.9 vCPU-hours."]}}